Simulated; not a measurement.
{"formula": "CaAg4Au4", "space_group": "I4/mmm", "property": "Mössbauer parameters", "of": {"nucleus": "197Au"}, "method": {"name": "r²SCAN", "program": "dft", "known_error": "Those of linear gold(I) were 11 to 38% too small, and those of square-planar gold(III) up to 1.9 mm/s off, most of all where the measured one is near zero."}, "notes": ["Spin–orbit coupling is left out, which can move the gradients at and beside Au. In our tests it moved some heavy elements' by next to nothing, and Bi's in Bi₂Se₃ by over half."], "values": {"sites": {"Au": {"isomer_shift_mm_per_s": null, "quadrupole_splitting_mm_per_s": 0.79, "Vzz_1e21_V_per_m2": 6.93, "asymmetry": 0.71, "Vzz_axis": "along c"}}}, "structure": {"cell": {"a": 8.831, "c": 4.245}, "sites": [["Ca", "2a", 0, 0, 0], ["Ag", "8i", 0.3392, 0, 0], ["Au", "8h", 0.33, 0.33, 0]], "relaxed_in": "r²SCAN", "starting_structure": "a calculated one from the Alexandria database"}, "ground_state": {"method": "r²SCAN", "program": "dft", "energy_above_hull_meV_per_atom": 74, "magnetic_order": "none"}, "notes_on_the_results": {"notes": ["The parameters are for atoms at rest. Velocities are for the γ ray of 77.3 keV. The splitting has the sign of eQVzz, for the ground level's tabulated quadrupole moment Q of +547 mb (Stone, IAEA, INDC(NDS)-0833, 2021).", "At Au the isomer shift comes out as +2.12 mm/s.", "By Löwdin's projections in the DFT code, Au's d orbitals hold 9.76 electrons, and dxy + dx²−y² − (dxz + dyz)/2 − dz² is 0.00, with z along the axis of Vzz. These counts move charge from anions to cations, so they compare only between sites with like neighbours, and to about 0.03 electron. A positive imbalance makes Vzz more positive, but uneven p orbitals, which aren't counted, often outweigh it.", "The isomer shift is against a source in Pt, from the density at the nucleus by a straight line that is fitted to the measured shifts of 12 sites. It misses those by nearly a fifth of their range, so the shift isn't given as a value."]}, "run_times": {"this_property": ["r²SCAN single point with electric field gradients (9 atoms, 2,560 k-points): 2.1 min on 4 vCPUs (Intel Xeon).", "r²SCAN single point with electric field gradients on a coarser k-mesh as a check (9 atoms, 1,215 k-points): 82 s on 4 vCPUs (Intel Xeon).", "r²SCAN single point (9 atoms, 648 k-points): 36 s on 4 vCPUs (AMD EPYC).", "Together these used 16 vCPU-minutes."]}}